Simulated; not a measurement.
{"series": "The resistivity of foreign atoms on the Rh site of RhSi", "what_changes": "the foreign element", "about": "These values are gathered from the members' own records, and the series may have further members that aren't given here. A pair of members is compared in the methods that have both. The methods disagree on it if two put it in opposite orders, each by more than any stated margin, and it's otherwise too close to tell if one is within that margin. Signs are counted likewise. A percentage is null where the mean size is within the margin. Agreement between methods doesn't show that they're right.", "quantities": [{"quantity": "the added resistivity in the dilute limit, in µΩ·cm per at.%, as a mean over directions", "methods_and_checks": ["The cold residual resistivity of a lone relaxed defect, by plane-wave PAW DFT, with no spin–orbit coupling. This method passed its lab check on elemental metals. The main method differed from the measured residual resistivities of 67 solutes and vacancies, in 12 elemental metals, by 30% on average, where our limit for passing is 35%. The 6 vacancies were off by a factor of 1.6 on average (5 too high), and the 12 solutes in cobalt by a factor of 1.6 on average (11 too low). The worst was a magnetic solute, too low by a factor of 4.9 in r²SCAN, but within a quarter in three other functionals. The main method differed from 6 less certain values, among them Ru's only two, by a factor of 2.3 on average. We found no measurement for Rh, Ir or a compound."], "members": [{"member": "H bound to a vacancy on the Rh site", "note": "Defects add very much in this crystal, as they do in semimetals. The value is only the slope at vanishing concentration, with the pure, cold crystal's Fermi level. A whole at.% would shift and blur the bands, and may add far less, as it may at room temperature.", "r²SCAN": 152.0, "PBEsol": 152.0, "RPBE": 157.0, "LAK": 156.0}, {"member": "B bound to a vacancy on the Rh site", "note": "Defects add very much in this crystal, as they do in semimetals. The value is only the slope at vanishing concentration, with the pure, cold crystal's Fermi level. A whole at.% would shift and blur the bands, and may add far less, as it may at room temperature.", "r²SCAN": 162.0, "PBEsol": 163.0, "RPBE": 167.0, "LAK": 166.0}, {"member": "C begun on the Rh site, with a host atom displaced", "note": "Defects add very much in this crystal, as they do in semimetals. The value is only the slope at vanishing concentration, with the pure, cold crystal's Fermi level. A whole at.% would shift and blur the bands, and may add far less, as it may at room temperature. A host atom has moved 1.38 Å from its site, so the name says only how the defect began, and the method is less reliable for it.", "r²SCAN": 279.0, "PBEsol": 275.0, "RPBE": 293.0, "LAK": 294.0}, {"member": "N bound to a vacancy on the Rh site", "note": "Defects add very much in this crystal, as they do in semimetals. The value is only the slope at vanishing concentration, with the pure, cold crystal's Fermi level. A whole at.% would shift and blur the bands, and may add far less, as it may at room temperature. Even the large cell's outer half moves by 0.03 Å (rms), where under 0.01 is usual, so the defect's resistivity and energy may depend on the cell.", "r²SCAN": 219.0, "PBEsol": 219.0, "RPBE": 223.0, "LAK": 225.0}, {"member": "O bound to a vacancy on the Rh site", "note": "Defects add very much in this crystal, as they do in semimetals. The value is only the slope at vanishing concentration, with the pure, cold crystal's Fermi level. A whole at.% would shift and blur the bands, and may add far less, as it may at room temperature.", "r²SCAN": 157.0, "PBEsol": 157.0, "RPBE": 164.0, "LAK": 163.0}, {"member": "Al", "note": "Defects add very much in this crystal, as they do in semimetals. The value is only the slope at vanishing concentration, with the pure, cold crystal's Fermi level. A whole at.% would shift and blur the bands, and may add far less, as it may at room temperature. The small cell's value is 18% lower, so the large one's may not have converged.", "r²SCAN": 168.0, "PBEsol": 168.0, "RPBE": 179.0, "LAK": 175.0}, {"member": "P", "note": "Defects add very much in this crystal, as they do in semimetals. The value is only the slope at vanishing concentration, with the pure, cold crystal's Fermi level. A whole at.% would shift and blur the bands, and may add far less, as it may at room temperature. In r²SCAN it's only metastable, since the same atoms are 0.29 eV lower as a pair: P on one of Si's sites, near Si on the Rh site.", "r²SCAN": 188.0, "PBEsol": 195.0, "RPBE": 204.0, "LAK": 191.0}, {"member": "Cl bound to a vacancy on the Rh site", "note": "Defects add very much in this crystal, as they do in semimetals. The value is only the slope at vanishing concentration, with the pure, cold crystal's Fermi level. A whole at.% would shift and blur the bands, and may add far less, as it may at room temperature. The small cell's value is 20% lower, so the large one's may not have converged. Even the large cell's outer half moves by 0.03 Å (rms), where under 0.01 is usual, so the defect's resistivity and energy may depend on the cell.", "r²SCAN": 235.0, "PBEsol": 240.0, "RPBE": 246.0, "LAK": 238.0}, {"member": "Ti", "note": "Defects add very much in this crystal, as they do in semimetals. The value is only the slope at vanishing concentration, with the pure, cold crystal's Fermi level. A whole at.% would shift and blur the bands, and may add far less, as it may at room temperature.", "r²SCAN": 260.0, "PBEsol": 258.0, "RPBE": 263.0, "LAK": 266.0}, {"member": "Co", "note": "Its final runs have a smearing of 0.03 eV, in place of our usual 0.1, unless this note says otherwise. Defects add very much in this crystal, as they do in semimetals. The value is only the slope at vanishing concentration, with the pure, cold crystal's Fermi level. A whole at.% would shift and blur the bands, and may add far less, as it may at room temperature. It has a moment only in r²SCAN, and r²SCAN tends to overstate metals' moments.", "r²SCAN": 55.5, "PBEsol": 3.0, "RPBE": 2.86}, {"member": "Ni", "note": "Defects add very much in this crystal, as they do in semimetals. The value is only the slope at vanishing concentration, with the pure, cold crystal's Fermi level. A whole at.% would shift and blur the bands, and may add far less, as it may at room temperature.", "r²SCAN": 51.5, "PBEsol": 51.8, "RPBE": 52.2, "LAK": 52.4}, {"member": "Cu", "note": "Defects add very much in this crystal, as they do in semimetals. The value is only the slope at vanishing concentration, with the pure, cold crystal's Fermi level. A whole at.% would shift and blur the bands, and may add far less, as it may at room temperature.", "r²SCAN": 89.1, "PBEsol": 89.4, "RPBE": 93.0, "LAK": 93.6}, {"member": "Ge", "note": "Defects add very much in this crystal, as they do in semimetals. The value is only the slope at vanishing concentration, with the pure, cold crystal's Fermi level. A whole at.% would shift and blur the bands, and may add far less, as it may at room temperature. The small cell's value is 29% lower, so the large one's may not have converged.", "r²SCAN": 204.0, "PBEsol": 184.0, "RPBE": 199.0, "LAK": 233.0}, {"member": "W", "note": "Defects add very much in this crystal, as they do in semimetals. The value is only the slope at vanishing concentration, with the pure, cold crystal's Fermi level. A whole at.% would shift and blur the bands, and may add far less, as it may at room temperature.", "r²SCAN": 263.0, "PBEsol": 272.0, "RPBE": 287.0, "LAK": 257.0}, {"member": "Pt", "note": "Defects add very much in this crystal, as they do in semimetals. The value is only the slope at vanishing concentration, with the pure, cold crystal's Fermi level. A whole at.% would shift and blur the bands, and may add far less, as it may at room temperature. The small cell's value is 24% lower, so the large one's may not have converged.", "r²SCAN": 37.8, "PBEsol": 37.5, "RPBE": 38.5, "LAK": 39.4}], "agreement": {"margin": 0.1, "PBEsol against r²SCAN": {"on_each_member's_sign": {"agree": 15, "disagree": 0}, "on_each_pair's_order": {"agree": 102, "disagree": 3}, "mean_difference": -3.75, "mean_absolute_difference_as_percent_of_the_mean_size": 4.0, "mean_absolute_difference_in_changes_between_members_as_percent_of_their_mean_size": 13.3}, "RPBE against r²SCAN": {"on_each_member's_sign": {"agree": 15, "disagree": 0}, "on_each_pair's_order": {"agree": 102, "disagree": 3}, "mean_difference": 3.18, "mean_absolute_difference_as_percent_of_the_mean_size": 6.5, "mean_absolute_difference_in_changes_between_members_as_percent_of_their_mean_size": 16.4}, "LAK against r²SCAN": {"on_each_member's_sign": {"agree": 14, "disagree": 0}, "on_each_pair's_order": {"agree": 89, "disagree": 2}, "mean_difference": 6.0, "mean_absolute_difference_as_percent_of_the_mean_size": 3.9, "mean_absolute_difference_in_changes_between_members_as_percent_of_their_mean_size": 8.7}}}]}